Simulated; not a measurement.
{"formula": "BaCaAg2Sb2", "space_group": "P-3m1", "property": "refractive index and optical absorption", "method": {"name": "r²SCAN+rVV10 by independent particles, moved to HSE06's gap, without excitons, local fields, phonons or spin–orbit coupling", "program": "dft", "known_error": "In our tests on 54 crystals with direct gaps over 1.2 eV, it missed the refractive index measured below the gap by 3% on average, while Abbe numbers were about a quarter too high, and absorption near the edge was often only half the measured."}, "notes": ["If p, d or f levels of Sb form a band edge, spin–orbit coupling mixes them, which can brighten a weak or forbidden transition, though not one that parity forbids, and can shrink the spread between polarisations.", "The onsets share the error of HSE06's gap. In our tests on 80 compounds of Cu or Ag, HSE06 missed the measured gap by 0.35 eV on average, and was usually too narrow."], "caution": "Some of these results are doubtful; see the notes after them.", "structure": {"cell": {"a": 4.774, "c": 8.475}, "sites": [["Ba", "1a", 0, 0, 0], ["Ca", "1b", 0, 0, 0.5], ["Ag", "2d", "1/3", "2/3", 0.3], ["Sb", "2d", "1/3", "2/3", 0.7315]], "relaxed_in": "r²SCAN+rVV10", "starting_structure": "a calculated one from the Alexandria database"}, "values": {"refractive_index_at_long_wavelengths": 3.55, "electronic_permittivity": 12.6, "refractive_index_at_589_nm": 4.6, "refractive_index_at_589_nm_by_polarisation": {"across c": 4.7, "along c": 4.38}, "birefringence_at_long_wavelengths": 0.313, "birefringence_at_589_nm": 0.318, "abbe_number": null, "onset_of_direct_absorption_at_1_per_μm_eV": 1.14, "onset_above_band_gap_eV": 0.81, "onset_of_direct_absorption_at_10_per_μm_eV": 1.76, "direct_absorption_at_589_nm_per_μm": 26, "efficiency_of_an_ideal_solar_cell_0.5_μm_thick_by_direct_absorption_percent": 3.5}, "ground_state": {"method": "r²SCAN+rVV10", "program": "dft", "energy_above_hull_meV_per_atom": 1, "magnetic_order": "none"}, "notes_on_the_results": {"notes": ["Every transition is moved up by 0.37 eV, which makes the least direct gap 1.00 eV, as in HSE06. The band gap in HSE06 is 0.33 eV, and without phonons nothing is absorbed between the two.", "The transition across r²SCAN+rVV10's least direct gap, at Γ, is forbidden or nearly so: its Kane energy 2|p|²/m is under 0.01 eV. The first transition at that point whose mean Kane energy is 1 eV or more lies 0.12 eV higher.", "Some polarisation reaches 1 per μm at 1.11 eV, and at 1.70 eV all of them do, a spread of 0.58 eV. By axis, it is first reached at 1.11 eV across c and 1.70 eV along c.", "Up to 8 eV, the mean ε₂, smoothed by 0.1 eV, has a peak of 23 at 2.6 eV.", "Light of 589 nm lies above the direct gap, so the index there is the real part of a complex one, which we haven't tested and which can change fast with the wavelength. The mean index rises by 0.3003 from 656 to 486 nm, for an Abbe number of 12.0, which doesn't count, since the crystal absorbs at or near those wavelengths.", "Sunlight (AM1.5G) offers 68.4 mA/cm² above the band gap of 0.33 eV, of which a film 500 nm thick on a mirror, with no reflection at its front, absorbs 42.4 by direct transitions. With only the radiative loss of a perfect absorber with that gap, a film's efficiency would be 3.5%. With so indirect a gap a real film also absorbs with a phonon's help, as silicon does, and could be far more efficient.", "Spin–orbit coupling, which is left out, narrows the least direct gap by 0.20 eV, and may move the onsets by as much. A solar cell's efficiency could be far from this one.", "The remaining notes are on the crystal's structure and ground state.", "In r²SCAN+rVV10, a gap as narrow as this crystal's is often half the real one, or less."]}, "run_times": {"this_property": ["HSE06 single point with band energies (6 atoms, 144 k-points, bands at 1 k-point): 22 s on 16 vCPUs (AMD EPYC).", "r²SCAN+rVV10 single point with independent-particle optics (6 atoms, 405 k-points, 85 bands, k·p interpolation between the k-points): 52 s on 4 vCPUs (AMD EPYC).", "r²SCAN+rVV10 single point with independent-particle optics (6 atoms, 405 k-points, 1 k-point for the optics, 20 empty bands): 25 s on 4 vCPUs (AMD EPYC).", "Together these used 11 vCPU-minutes."]}}